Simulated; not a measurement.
{"formula": "NaHoS2", "space_group": "R-3m", "property": "infrared spectrum", "method": {"name": "r²SCAN, from the harmonic vibrations at Γ and the Born charges", "program": "our DFT code", "known_error": "In our tests of r²SCAN on 200 measured infrared and Raman lines of 41 crystals, half of the frequencies were within 1.6% and nine in ten within 7%, soft ones worst, but no intensity was compared with a measurement; none of those tests used our PAW files with 4f in the core."}, "notes": ["By symmetry, the optical modes are A1g + Eg, seen in Raman spectra alone; and 2A2u + 2Eu, seen in infrared spectra alone.", "Only a few kinds of bond are examined in naming a mode's motion, so it may also stretch others.", "The lines are at their harmonic, transverse frequencies. Stability away from Γ wasn't calculated. Intensities are areas, averaged over directions and for a mole of the formula as it's written. A relative one has the largest as 100, and is null where symmetry forbids the line. Brackets give the direction of the field that is absorbed. Only the main shares of the kinetic energy are given.", "The remaining notes are on the crystal's structure and ground state.", "Ho is calculated as trivalent, with its 4f electrons held in the core, so their moment and levels are left out. Its PAW file is pslibrary's, regenerated with an added f projector that was set by agreement with VASP.", "The gap in r²SCAN is usually too narrow, but the 4f levels that are left out, above all Pr's and Tb's, can really lie inside a wide gap, and make the real one narrower still."], "caution": "The crystal's structure or ground state is in some doubt; see the notes after the results.", "structure": {"cell": {"a": 3.949, "c": 19.832}, "sites": [["Na", "3a", 0, 0, 0], ["Ho", "3b", 0, 0, 0.5], ["S", "6c", 0, 0, 0.2424]], "relaxed_in": "r²SCAN", "starting_structure": "a measured one from the Crystallography Open Database"}, "values": {"infrared_active_lines": 4, "strongest_line_cm-1": 188, "its_intensity_km_per_mol": 1129, "total_intensity_km_per_mol": 1477, "highest_polar_longitudinal_frequency_cm-1": 313, "lines": [{"frequency_cm-1": 121, "symmetry": "Eu (⊥ c)", "relative_intensity": 2, "raman_active": false, "kinetic_energy": "Na 75%, Ho 21%"}, {"frequency_cm-1": 185, "symmetry": "A2u (∥ c)", "relative_intensity": 17, "raman_active": false, "kinetic_energy": "Na 87%", "motion": "stretches Na–S"}, {"frequency_cm-1": 188, "symmetry": "Eu (⊥ c)", "relative_intensity": 100, "raman_active": false, "kinetic_energy": "S 70%, Na 16%", "motion": "stretches Ho–S and Na–S"}, {"frequency_cm-1": 221, "symmetry": "Eg", "relative_intensity": null, "raman_active": true, "kinetic_energy": "S 100%", "motion": "stretches Ho–S"}, {"frequency_cm-1": 244, "symmetry": "A2u (∥ c)", "relative_intensity": 13, "raman_active": false, "kinetic_energy": "S 63%, Ho 33%", "motion": "stretches Ho–S"}, {"frequency_cm-1": 283, "symmetry": "A1g", "relative_intensity": null, "raman_active": true, "kinetic_energy": "S 100%"}]}, "ground_state": {"method": "r²SCAN", "program": "our DFT code", "energy_above_hull_meV_per_atom": 0, "magnetic_order_without_4f_moments": "none"}, "notes_on_the_results": {"notes": ["The Born charges, as means over directions and each element's atoms, are 1.23 for Na, 3.48 for Ho and −2.36 for S. A line's dipole needn't follow from the mean Born charges, since their principal values run from 1.05 to 1.59 for Na, from 2.02 to 4.21 for Ho and from −2.63 to −1.81 for S.", "The remaining notes are on the crystal's structure and ground state.", "Learned potentials relaxed some other structures of this formula and put them higher, and DFT didn't calculate them, so one may still be lower."]}, "run_times": {"this_property": ["Our DFT code, r²SCAN DFPT Γ-point phonons, permittivity and Born charges with their ground state (4 atoms, 108 k-points, 256-point k-mesh for the field's response in a reduced basis, 400-point k-mesh for the sum of the electric susceptibility): 1.7 min on 4 vCPUs (AMD EPYC)."]}}